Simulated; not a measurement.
{"formula": "MnGa", "space_group": "I4/mmm", "property": "magnetic moments under pressure", "method": {"name": "r²SCAN, from cells of slightly less and more volume with the shape and atoms relaxed, at 0 K", "program": "dft", "known_error": "In our tests of r²SCAN on three strongly magnetic metals, the net moment's fall with pressure was within 12% of the measured one in two of them, but three times too small in YFe₂, and in 29 crystals whose d ln m/d ln V was 1 or more, another meta-GGA found no magnetic order in half, and typically differed by a factor of two in the rest."}, "notes": ["r²SCAN can give V, Cr or Mn moments that are too large, or that the real metal lacks, and may then make it far too soft. In one test, on ten metals in which a third or more of the atoms were of those elements and had at least 1 μB, three bulk moduli were 24 to 43% below the measured ones, and the rest within 18%.", "The remaining notes are on the crystal's structure and ground state.", "r²SCAN can give a metal moments that are too large, or that the real one lacks, and can choose the wrong order.", "r²SCAN's large moments on Mn made several metals' volumes over 5% too large in our tests."], "caution": "The crystal's structure or ground state is in some doubt; see the notes after the results.", "structure": {"cell": {"a": 2.841, "c": 15.675}, "sites": [["Mn", "4e", 0, 0, 0.1938], ["Ga", "4e", 0, 0, 0.4206]], "relaxed_in": "r²SCAN", "starting_structure": "a calculated one from the Alexandria database"}, "values": {"log_moment_slope_with_log_volume": 0.74, "hydrostatic_bulk_modulus_GPa": 75.1}, "ground_state": {"method": "r²SCAN", "program": "dft", "energy_above_hull_meV_per_atom": 119, "magnetic_order": "antiferromagnetic"}, "notes_on_the_results": {"notes": ["With 2% less and more volume (steps of 0.02 in ln V), and the shape and atoms relaxed, in the same magnetic order, the pressure changes by +1.57 and −1.43 GPa, which is a bulk modulus of 75.1 GPa. Each 1% of volume changes a by 0.36% and c by 0.27%.", "The integral of the spin density's size, which is 2.00 μB per atom, changes by −1.52% when squeezed and by +1.45% when stretched, so d ln m/d ln V is 0.74.", "The remaining notes are on the crystal's structure and ground state.", "The crystal lies 119 meV per atom above another structure of this formula, one from the Materials Project in space group P4/mmm."]}, "run_times": {"this_property": ["r²SCAN relaxation in a fixed cell, 7 runs (4 atoms, 3,456 k-points, spin-polarised): from 17 s (1 step) to 27 s (4 steps) on 16 vCPUs (AMD EPYC), summing to 2.5 min."]}}